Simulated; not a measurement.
{"formula": "ZrAg", "space_group": "P4/nmm", "property": "relaxed structure and ground state", "method": {"name": "PBEsol", "program": "VASP 6.6.1", "in_general": "The crystal is relaxed with density functional theory in VASP, a plane-wave PAW code, using PBEsol, a GGA functional, with spin. DFT starts from a learned potential's guess (PET-MAD or PET-OMat) where that lies near the starting structure, and from the starting structure too where the guess goes far. A few collinear magnetic orders are tried wherever a moment survives, and the relaxation keeps the starting symmetry unless such an order lowers it. All this is at 0 K, for perfectly ordered crystals, without zero-point energy, spin–orbit coupling, a Hubbard U or long-range dispersion forces. VASP gives the energies, forces and stresses, and our own optimiser moves the atoms and the cell, with the stress corrected for the finite cutoff."}, "values": {"volume_Å3_per_atom": 19.38, "density_g_per_cm3": 8.53, "formation_energy_eV_per_atom": -0.158, "band_gap_eV": 0.0, "magnetic_order": "none"}, "structure": {"origin_choice": 2, "cell": {"a": 3.446, "c": 6.525}, "sites": [["Zr", "2c", 0.25, 0.25, 0.1445], ["Ag", "2c", 0.25, 0.25, 0.6134]], "relaxed_in": "PBEsol", "starting_structure": "a measured one from the Crystallography Open Database", "before_relaxation": {"space_group": "P4/nmm", "origin_choice": 2, "cell": {"a": 3.468, "c": 6.603}, "sites": [["Zr", "2c", 0.25, 0.25, 0.145], ["Ag", "2c", 0.25, 0.25, 0.605]]}}, "measured": ["Measured at an unlisted temperature: a = 3.468 Å and c = 6.603 Å (Acta Chemica Scandinavica, 1952; COD 1509569). The relaxed volume is 2.4% smaller. In the measured cell, the relaxed fractional coordinates put every atom within 0.06 Å of its measured place."], "notes_on_the_results": {"notes": ["Relaxed ZrAg: space group P4/nmm, 4 atoms in the primitive cell, 19.38 Å³ per atom, 8.53 g/cm³", "Neighbours: Zr has 6 Ag (4 at 2.90, 1 at 3.06 and 1 at 3.47 Å) and 8 Zr (4 at 3.08 and 4 at 3.45 Å). Ag has 4 Ag at 2.85 Å and 6 Zr (4 at 2.90, 1 at 3.06 and 1 at 3.47 Å) [4 more Ag at 3.45 Å].", "Formation energy: −0.158 eV per atom, from hcp Zr (space group P6_3/mmc) and fcc Ag (space group Fm-3m).", "Magnetism: no moments. No lower state came from starting with parallel spins.", "Band gap (PBEsol): none, so it is a metal. The density of states at the Fermi level, averaged over about 0.1 eV, is 0.57 per eV per atom."]}, "run_times": {"this_calculation": ["VASP, PBEsol single point, 3 runs (4 atoms, light settings): from 15 s (294 k-points) to 27 s (294 k-points, spin-polarised) on 16 vCPUs, summing to 68 s.", "The learned potential PET-OMat, finite-difference Hessian to precondition DFT's relaxation, 2 runs (4 atoms): 7 to 10 s each on 4 vCPUs (Intel Xeon).", "VASP, PBEsol relaxation, 2 runs (4 atoms): 63 s (216 k-points, 4 steps) and 1.9 min (1,352 k-points, 3 steps) on 16 vCPUs.", "VASP, PBEsol single point with band energies (4 atoms, 576 k-points, bands at 158 k-points): 34 s on 16 vCPUs (Intel Xeon).", "Together these used 76 vCPU-minutes."]}}